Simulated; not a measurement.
{"formula": "Mn(O2)F4", "space_group": "P-1", "property": "magnetocrystalline anisotropy and orbital moments", "method": {"name": "r²SCAN with spin–orbit coupling, by second variation with a local stand-in for r²SCAN's exchange–correlation kernel in the spins' response", "program": "dft", "known_error": "On 20 ferromagnetic metals in our tests, given their measured structures and orders, it had the measured easy direction for 15 and the anisotropy constant within a factor of two for 10, but another order can reverse its sign."}, "notes": ["These values belong to the calculated collinear order, which may well not be the real one, and another order would have others.", "The finest k-mesh has 4,160 points, with 60 empty bands and a smearing of 0.1 eV.", "An element's sites are numbered as they come in the structure.", "The remaining notes are on the crystal's structure and ground state.", "A non-collinear magnetic order, of which none was calculated, may be lower.", "r²SCAN+rVV10 can give a metal moments that are too large, or that the real one lacks, and can choose the wrong order."], "caution": "The crystal's structure or ground state is in some doubt; see the notes after the results.", "values": {"anisotropy_constant_MJ_per_m3": null}, "structure": {"cell": {"a": 2.995, "b": 4.758, "c": 6.692, "alpha": 78.98, "beta": 87.16, "gamma": 69.77}, "sites": [["Mn", "1a", 0, 0, 0], ["O", "2i", 0.1639, 0.4347, 0.4544], ["F", "2i", 0.0623, 0.9374, 0.7495], ["F", "2i", 0.3612, 0.2679, 0.937]], "relaxed_in": "r²SCAN+rVV10", "starting_structure": "a calculated one from the Alexandria database"}, "ground_state": {"method": "r²SCAN+rVV10", "program": "dft", "energy_above_hull_meV_per_atom": 77, "magnetic_order": "ferromagnetic", "kind_of_order_is_decided_in_this_method": false}, "notes_on_the_results": {"notes": ["None of the figures below is given as a value, since it is an oxide or a halide that comes out as a metal, which is often false and then spoils the anisotropy.", "Spin–orbit coupling is added to the collinear state by second variation. In r²SCAN the spin moments within atomic spheres are Mn 2.59, O 0.48, F1 0.09 μB. The net spin moment gives μ₀M = 0.66 T. The magnetic atoms are taken to be those of Mn.", "The easiest direction comes out as [−0.45 1 −0.23]. Spins along [1 −0.03 0.03] cost 0.107 meV per magnetic atom more, and along [−0.36 0.26 1], the hardest, 0.389. The barrier between the first two is K = 0.195 MJ/m³, to within about 0.005 from the k-points and their smearing.", "Orbital moments within atomic spheres, in second variation, with the spins along [−0.45 1 −0.23] and then along [1 −0.03 0.03], and positive where parallel to the atom's spin: Mn −0.020 and −0.016; F1 0.002 and 0.002 μB.", "The remaining notes are on the crystal's structure and ground state.", "The magnetic order is undecided, since the lowest states are too close to rank with confidence.", "The crystal's O₂ or O₃ groups have unpaired electrons, which r²SCAN+rVV10 spreads into a band. The superoxides of K, Rb and Cs are really insulators (Kováčik et al., 2012, arXiv:1206.1423), and this crystal may well be one too."]}, "run_times": {"this_property": ["r²SCAN single point with force-theorem magnetic anisotropy, 2 runs (7 atoms, 520 k-points, spin-polarised): 48 s and 2.6 min (4,160-point k-mesh for the non-self-consistent bands) on 16 vCPUs (AMD EPYC).", "pymatgen, Ewald sums of magnetic dipoles: 2 s on 4 vCPUs (AMD EPYC).", "Together these used 55 vCPU-minutes."]}}